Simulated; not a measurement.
{"formula": "Nd4Ni3O10", "space_group": "P2_1/c", "property": "electric field gradients and quadrupole couplings", "method": {"name": "r²SCAN+U (U = 2.4 eV on Ni)", "program": "our DFT code", "known_error": "In our tests on 74 crystals, none a known magnet or with a U, 83 quadrupole couplings lay typically 10% from the measured ones, but small ones can be far off, and in four salts with nearly degenerate d orbitals Fe's Mössbauer splittings were mostly 1.6 to 3 times too large."}, "notes": ["The gradients are for atoms at rest. Vzz is the tensor's principal value of largest size. A coupling is the size of eQVzz/h, for the isotope's tabulated quadrupole moment Q (Stone, IAEA, INDC(NDS)-0833, 2021). A site's number counts its element's sites in the structure's order.", "The gradients are those of the magnetic state, whose order, uneven filling of the orbitals or slight distortion can give a site a gradient or an asymmetry that the structure's symmetry forbids. Where it makes a site's atoms differ, the largest is given. An NQR line leaves out the hyperfine field of that order, which would split it.", "In our tests on five metals of lanthanides with 4f in the core, each relaxed in both codes, our DFT code's and VASP's gradients at atoms other than the lanthanide and Pt differed by up to a quarter, and small ones and their asymmetries by more.", "Any hyperfine field from the 4f moments of Nd is left out.", "The remaining notes are on the crystal's structure and ground state.", "A measured crystal that otherwise matches it is reported with a distortion to a lower symmetry, which the calculated one lacks.", "Nd is calculated as trivalent, with its 4f electrons held in the core, so their moment and levels are left out. Its PAW file is pslibrary's, regenerated with an added f projector that was set by agreement with VASP.", "r²SCAN+U can choose the wrong magnetic order, or give one to a crystal that really has none."], "caution": "Some of these results are doubtful; see the notes after them.", "values": {"sites": {"Nd1": {"Vzz_1e21_V_per_m2": null}, "Nd2": {"Vzz_1e21_V_per_m2": null}, "Ni1": {"Vzz_1e21_V_per_m2": -0.39, "asymmetry": 0.65, "isotope": "61Ni", "quadrupole_coupling_size_MHz": 1.52, "highest_NQR_line_MHz": 0.811}, "Ni2": {"Vzz_1e21_V_per_m2": 1.98, "asymmetry": 0.07, "isotope": "61Ni", "quadrupole_coupling_size_MHz": 7.75, "highest_NQR_line_MHz": 3.88}, "O1": {"Vzz_1e21_V_per_m2": 10.2, "asymmetry": 0.14, "Vzz_axis": "at 12° to its shortest bond (to Ni)", "isotope": "17O", "quadrupole_coupling_size_MHz": 6.3, "highest_NQR_line_MHz": 1.88}, "O2": {"Vzz_1e21_V_per_m2": 9.85, "asymmetry": 0.06, "Vzz_axis": "towards a neighbouring Ni", "isotope": "17O", "quadrupole_coupling_size_MHz": 6.1, "highest_NQR_line_MHz": 1.83}, "O3": {"Vzz_1e21_V_per_m2": 7.8, "asymmetry": 0.14, "Vzz_axis": "towards a neighbouring Ni", "isotope": "17O", "quadrupole_coupling_size_MHz": 4.83, "highest_NQR_line_MHz": 1.44}, "O4": {"Vzz_1e21_V_per_m2": 8.59, "asymmetry": 0.06, "Vzz_axis": "towards a neighbouring Ni", "isotope": "17O", "quadrupole_coupling_size_MHz": 5.32, "highest_NQR_line_MHz": 1.59}, "O5": {"Vzz_1e21_V_per_m2": -1.39, "asymmetry": 0.19, "Vzz_axis": "towards a neighbouring Nd", "isotope": "17O", "quadrupole_coupling_size_MHz": 0.863, "highest_NQR_line_MHz": 0.257}}}, "structure": {"cell": {"a": 14.046, "b": 5.478, "c": 5.377, "beta": 101.57}, "sites": [["Nd", "4e", 0.1371, 0.5052, 0.0335], ["Nd", "4e", 0.3987, 0.5145, 0.2022], ["Ni", "2a", 0, 0, 0], ["Ni", "4e", 0.2792, 0.0035, 0.1321], ["O", "4e", 0.023, 0.7135, 0.224], ["O", "4e", 0.1358, 0.0752, 0.0772], ["O", "4e", 0.2631, 0.7404, 0.3642], ["O", "4e", 0.2997, 0.2417, 0.4012], ["O", "4e", 0.4343, 0.555, 0.7092]], "relaxed_in": "r²SCAN+U (U = 2.4 eV on Ni)", "starting_structure": "a measured one from the Crystallography Open Database"}, "ground_state": {"method": "r²SCAN+U", "program": "our DFT code", "energy_above_hull_meV_per_atom": 3, "magnetic_order_without_4f_moments": "ferromagnetic", "kind_of_order_is_decided_in_this_method": false}, "notes_on_the_results": {"notes": ["In 10²¹ V/m², Vzz comes out as −11.0 (asymmetry 0.61) at Nd1 and −18.4 (asymmetry 0.26) at Nd2. That isn't given as a value, since the 4f electrons are frozen as a round shell, which leaves out their own gradient.", "By Löwdin's projections, O1's p orbital along the axis of Vzz holds 1.54 electrons, and the two across it 1.74 each on average; O2's p orbital along the axis of Vzz holds 1.55 electrons, and the two across it 1.74 each on average; O4's p orbital along the axis of Vzz holds 1.58 electrons, and the two across it 1.74 each on average. These counts move charge from anions to cations, so they compare only between sites with like neighbours, and to about 0.03 electron. In our tests such counts followed large changes of a gradient, but not always those of about 10%.", "The gradient at Ni1 and Ni2 is less sure than the known error says. In our repeats of gradients over 0.3 × 10²¹ V/m² that passed our other checks, our DFT code's and VASP's sizes differed by over a quarter at 17 of 48 sites of Ni and 12 of 44 of Ir, against 4% of all others.", "At Ni1 and Ni2, a coarser mesh of k-points may change the gradient by up to a quarter, or by 0.04 × 10²¹ V/m² where it is small.", "The remaining notes are on the crystal's structure and ground state.", "The crystal's relaxation began in space group P2_1/c with 68 atoms in the primitive cell, and ended within 0.03 Å of a smaller cell in that group.", "The magnetic order is undecided, since the lowest states are too close to rank with confidence.", "The electrons with a U may settle in several states, and this is the lowest that a search found in this cell.", "The crystal comes out as a metal with its U, which suits insulators: a U favours moments, and an order of charges or orbitals that would open a gap can be missed."]}, "run_times": {"this_property": ["Our DFT code, r²SCAN+U single point with electric field gradients, 2 runs (68 atoms, spin-polarised): 4.3 min (64 k-points) and 18 min (128 k-points) on 16 vCPUs (AMD EPYC).", "Our DFT code, r²SCAN+U single point (68 atoms, 128 k-points, spin-polarised): 4.1 min on 32 vCPUs (AMD EPYC).", "Together these used 8.1 vCPU-hours."]}}